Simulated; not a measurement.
{"formula": "Sr5CaO6", "space_group": "C2/m", "property": "surface energy and band edges", "of": {"face": "(1 1 1)", "termination": "Sr2O2, with SrCaO2 at 1.15 Å beneath it as cut"}, "method": {"name": "r²SCAN on a slab, with HSE06 for the band edges that are marked so", "program": "dft", "known_error": "In our tests on ten faces, ionisation energies were on average 0.4 eV off in HSE06 and 0.8 in r²SCAN, and up to 1.1 and 1.7 too low (MgO), and seven faces' affinities 0.3 and 0.4 eV off on average, and up to 0.9 and 1.2; the surface energy is untested."}, "notes": ["The band edges are the crystal's own, and leave out the face's states in the gap.", "The cut breaks 17.2 Sr–O (2.54 to 2.63 Å) and 3.4 Ca–O (2.49 Å) bonds per nm², for the two new faces together.", "The slab is bare and stoichiometric. A learned potential (PET-OMat) chose its cut and starting positions, from which r²SCAN relaxed it, with its middle held. A reconstruction may have been missed.", "The remaining notes are on the crystal's structure and ground state.", "The gap in r²SCAN is typically 20 to 30% too narrow, by our tests."], "caution": "Some of these results are doubtful; see the notes after them.", "values": {"surface_energy_J_per_m2": 0.97, "ionisation_energy_eV": 3.97, "electron_affinity_eV": 0.14, "ionisation_energy_hse06_eV": 4.59, "electron_affinity_hse06_eV": -0.25, "gap_at_face_eV": 2.78, "filled_surface_states_above_valence_top_eV": 0.36, "empty_surface_states_below_conduction_bottom_eV": 0.7, "tensile_surface_stress_averaged_over_directions_N_per_m": 0.7, "outer_atoms_move_out_from_slab_middle_A": {"O": -0.17, "Sr": -0.03}}, "structure": {"cell": {"a": 6.251, "b": 10.829, "c": 6.247, "beta": 109.48}, "sites": [["Sr", "2a", 0, 0, 0], ["Sr", "4g", 0, 0.3349, 0], ["Sr", "4h", 0, 0.1669, 0.5], ["Ca", "2d", 0, 0.5, 0.5], ["O", "4i", 0.2581, 0, 0.744], ["O", "8j", 0.2436, 0.3383, 0.7456]], "relaxed_in": "r²SCAN", "starting_structure": "a calculated one from the Alexandria database", "slab": {"atoms": 60, "thickness_A": 17.1, "surface_cell": {"a": 6.25, "b": 9.55, "gamma": 102.6}}}, "ground_state": {"method": "r²SCAN", "program": "dft", "energy_above_hull_meV_per_atom": 17, "magnetic_order": "none"}, "notes_on_the_results": {"notes": ["The lowest of the face's empty states lies only 0.84 eV under the vacuum level, and so may reach well outside the face."]}, "run_times": {"this_property": ["The learned potential PET-OMat, first guess at the structure, which DFT may not use (12 atoms): 9 s on 4 vCPUs (AMD EPYC).", "The learned potential PET-OMat, screening and relaxations of candidate slabs, 3 runs (at most 128 atoms): from 30 s (1 face) to 7.1 min (17 faces) on 16 vCPUs (AMD EPYC), summing to 8.2 min.", "r²SCAN relaxation in a fixed cell, 6 runs (cell with vacuum): from 16 s (36 atoms, 6 k-points, 4 steps) to 47 s (84 atoms, 4 k-points, 4 steps) on 16 vCPUs (AMD EPYC), summing to 3.1 min.", "r²SCAN single point, 8 runs (cell with vacuum): from 19 s (60 atoms, 4 k-points) to 38 s (84 atoms, 6 k-points) on 16 vCPUs (AMD EPYC), summing to 3.6 min.", "r²SCAN single point, 4 runs: from 11 s (12 atoms, 60 k-points) to 30 s (36 atoms, 4 k-points, cell with vacuum) on 4 vCPUs (AMD EPYC), summing to 70 s.", "r²SCAN single point with band energies, 3 runs (cell with vacuum): from 67 s (60 atoms, 12 k-points, bands at 17 k-points) to 85 s (84 atoms, 6 k-points, bands at 17 k-points) on 16 vCPUs (AMD EPYC), summing to 3.9 min.", "r²SCAN single point with band energies, 2 runs (12 atoms, bands at 1 k-point): 6 s (3×3×3 k-mesh) and 9 s (36 k-points) on 4 vCPUs (AMD EPYC).", "HSE06 single point with band energies (12 atoms, 3×3×3 k-mesh, bands at 3 k-points): 14 s on 16 vCPUs (AMD EPYC).", "HSE06 single point, 3 runs (4 k-points, cell with vacuum): from 9.6 min (36 atoms) to 80 min (60 atoms) on 16 vCPUs (AMD EPYC), summing to 2.4 h.", "Together these used 43 vCPU-hours.", "These runs were for 3 cuts of its faces together."]}}